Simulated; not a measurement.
{"formula": "Zr2Ni3P3", "space_group": "Pnma", "property": "orbital make-up of the electronic states", "method": {"name": "r²SCAN, with Löwdin's projections of the states", "program": "our DFT code", "known_error": "In our tests on 61 crystals, our DFT code and VASP agreed within 0.05 eV on a centre and 1 point on a share nine times in ten, but another choice of orbitals often changes a share by 10 to 60% of itself, and typically moves a centre by 0.1 eV, or by 0.3 for an early metal's d and 0.7 for a metal's p."}, "notes": ["Our DFT code projects the states on free atoms' orbitals, made orthogonal by Löwdin's method, and our own script averages over energy, so counts and shares are approximate.", "A shell's centre is the mean energy of the middle 80% of its filled states, over all its element's atoms, and its marks are the means around their 10% and 90% points. Its count includes its share of the bonds, so a formally empty shell has one too.", "Energies are from the Fermi level, and states are counted down to −12 eV, or −17 for Zr 4d and P 3p. A shell may have gaps between its marks, so its centre is a mean and needn't be a level. Weight in a distant band can pull a mark far out, and the centre too.", "Densities of states are of both spins, and are converged to about 5%, except beside narrow peaks and in dips. Those at the Fermi level are averaged over about 0.1 eV, so beside a steep edge they take in its tail.", "The rest of the states lies in shells that aren't named, such as most elements' outer s, or in no orbital, as between the atoms. Most metals' empty p shells aren't projected on, so their neighbours' counts and shares take in part of that weight."], "structure": {"cell": {"a": 12.276, "b": 3.625, "c": 10.001}, "sites": [["Zr", "4c", 0.0041, 0.25, 0.1631], ["Zr", "4c", 0.2908, 0.25, 0.0736], ["Ni", "4c", 0.0169, 0.25, 0.596], ["Ni", "4c", 0.2822, 0.25, 0.3652], ["Ni", "4c", 0.3351, 0.25, 0.7758], ["P", "4c", 0.101, 0.25, 0.3975], ["P", "4c", 0.1464, 0.25, 0.7631], ["P", "4c", 0.3712, 0.25, 0.5553]], "relaxed_in": "r²SCAN", "starting_structure": "a calculated one from the Materials Project"}, "values": {"filled_shells": {"Zr 4d": {"electrons_per_atom": 3.2, "centre_eV": -3.3, "lower_mark_eV": null, "upper_mark_eV": -0.6}, "Ni 3d": {"electrons_per_atom": 8.9, "centre_eV": -2.57, "lower_mark_eV": -4.8, "upper_mark_eV": -1.0}, "P 3p": {"electrons_per_atom": 3.8, "centre_eV": -4.83, "lower_mark_eV": -6.9, "upper_mark_eV": -1.7}}, "states_at_the_fermi_level_per_eV_per_atom": 0.47, "mean_states_per_eV_per_atom_in_ranges_from_the_fermi_level": {"−1.5 to 0 eV": 0.63, "−0.3 to 0 eV": 0.55, "0 to 0.3 eV": 0.35, "0 to 1.5 eV": 0.4}, "shares_at_the_fermi_level_percent": {"Ni 3d": 48, "Zr 4d": 28, "P 3p": 19, "the rest": 5}, "states_at_the_fermi_level_per_eV_per_atom_of_its_element": {"Zr 4d": 0.52, "Ni 3d": 0.6, "P 3p": 0.24}}, "ground_state": {"method": "r²SCAN", "program": "our DFT code", "energy_above_hull_meV_per_atom": 0, "magnetic_order": "none"}, "notes_on_the_results": {"notes": ["Part of Zr 4d lies far down, among the s bands, which pull its lower mark down to −8.6 eV, so that isn't given as a value.", "Within 1.5 eV of the Fermi level the density of states, per eV and atom and averaged over about 0.1 eV, is highest (0.95) at the lower end of that range. Within 1.5 eV of the Fermi level it is lowest (0.20) at +0.40 eV."]}, "run_times": {"this_property": ["Our DFT code, r²SCAN single point with density of states (32 atoms, 120 k-points, 756-point k-mesh for the density of states): 2.5 min on 16 vCPUs (AMD EPYC)."]}}